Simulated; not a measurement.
{"formula": "Bi2P4O13", "space_group": "C2/c", "property": "Seebeck coefficient against doping and temperature", "of": {"carriers": "electrons"}, "method": {"name": "Boltzmann equation at a constant relaxation time, on HSE06's bands with spin–orbit coupling, as our own script fitted them to its levels and r²SCAN's", "program": "The DFT code and BoltzTraP2 26.3.1", "known_error": "In our only tests with gaps over 1 eV in r²SCAN, on three oxides and TiCoSb, whose gaps reach 2.2 eV, it fell short of all 14 measured coefficients, typically by a third."}, "notes": ["BoltzTraP2 interpolated the bands from 128 k-points that symmetry leaves distinct, and misses further points near the edges by about 2 meV.", "Each mass is that of one parabolic band with as many electrons and the same conductivity or Seebeck coefficient.", "While one sign of carrier conducts, the coefficient depends on how the relaxation time changes with energy, and not on its length. The second set of values has scattering in proportion to the density of states, which in doped crystals missed measurements by more, nearly always falling short, and sometimes had the wrong sign.", "The highest power factor is sought among the dopings of 10¹⁷ to 10²¹ per cm³ that give the coefficient the carriers' own sign, and leave the Fermi level within 0.5 eV of the gap.", "Doping only moves the Fermi level in the static crystal's bands, which is crude at 10²¹ per cm³. Phonon drag and polarons are left out, and whether the crystal can be so doped or so heated isn't calculated.", "The remaining notes are on the crystal's structure and ground state.", "With spin–orbit coupling a gap in r²SCAN is usually too narrow, so it needn't be nearer the real one than the gap without."], "caution": "Some of these results are doubtful; see the notes after them.", "structure": {"cell": {"a": 12.035, "b": 6.906, "c": 13.291, "beta": 106.4}, "sites": [["Bi", "8f", 0.1963, -0.0003, 0.0597], ["P", "8f", 0.0105, 0.3569, 0.3632], ["P", "8f", 0.2303, 0.4942, 0.1592], ["O", "4e", 0, 0.267, 0.25], ["O", "8f", 0.0018, 0.1941, 0.4343], ["O", "8f", 0.0966, 0.4994, 0.1569], ["O", "8f", 0.112, 0.4926, 0.3935], ["O", "8f", 0.1999, 0.0061, 0.7272], ["O", "8f", 0.2476, 0.1802, 0.9025], ["O", "8f", 0.249, 0.3276, 0.5988]], "relaxed_in": "r²SCAN", "starting_structure": "a measured one from the Crystallography Open Database"}, "values": {"net_doping_per_cm3": [1e+18, 1e+19, 1e+20, 1e+21], "seebeck_coefficient_microvolt_per_K": {"300 K": [-667, -468, -269, -69], "600 K": [-716, -518, -319, -121], "900 K": [-751, -552, -354, -158]}, "seebeck_coefficient_with_scattering_by_density_of_states_microvolt_per_K": {"300 K": [-654, -455, -258, -64], "600 K": [-704, -506, -307, -107], "900 K": [-737, -539, -340, -142]}, "seebeck_coefficient_by_axis_microvolt_per_K": {"best conducting": {"300 K": [-662, -463, -265, -76], "600 K": [-722, -524, -326, -133], "900 K": [-762, -564, -366, -172]}, "second": {"300 K": [-672, -474, -274, -59], "600 K": [-707, -508, -309, -103], "900 K": [-734, -536, -337, -135]}, "third": {"300 K": [-682, -484, -286, -95], "600 K": [-746, -548, -349, -156], "900 K": [-781, -582, -384, -187]}}, "conductivity_over_relaxation_time_1e18_per_ohm_m_s": {"300 K": [0.012, 0.12, 1.2, 8.9], "600 K": [0.0084, 0.084, 0.82, 6.6], "900 K": [0.0063, 0.062, 0.61, 5.2]}, "conductivity_over_relaxation_time_by_axis_1e18_per_ohm_m_s": {"best conducting": {"300 K": [0.02, 0.2, 2.0, 14], "600 K": [0.014, 0.14, 1.4, 11], "900 K": [0.011, 0.11, 1.1, 9.2]}, "second": {"300 K": [0.016, 0.16, 1.6, 12], "600 K": [0.011, 0.11, 1.1, 8.3], "900 K": [0.0077, 0.076, 0.75, 6.0]}, "third": {"300 K": [0.00054, 0.0054, 0.053, 0.45], "600 K": [0.00044, 0.0044, 0.044, 0.4], "900 K": [0.00038, 0.0038, 0.037, 0.35]}}, "fermi_level_above_the_conduction_band_bottom_eV": {"300 K": [-0.15, -0.09, -0.03, 0.06], "600 K": [-0.35, -0.23, -0.11, 0.03], "900 K": [-0.56, -0.38, -0.2, 0.0]}, "conductivity_mass_in_electron_masses": {"300 K": [2.3, 2.3, 2.3, 3.2], "600 K": [3.3, 3.3, 3.4, 4.3], "900 K": [4.5, 4.5, 4.6, 5.4]}, "seebeck_mass_in_electron_masses": {"300 K": [3.8, 3.8, 3.7, 2.4], "600 K": [2.8, 2.8, 2.7, 2.3], "900 K": [2.5, 2.4, 2.4, 2.2]}, "highest_power_factor_over_relaxation_time_1e10_W_per_m_K2_s": {"300 K": 10, "600 K": 12, "900 K": 14}, "doping_at_that_power_factor_per_cm3": {"300 K": 3e+20, "600 K": 4e+20, "900 K": 7e+20}, "seebeck_coefficient_at_that_power_factor_microvolt_per_K": {"300 K": -189, "600 K": -193, "900 K": -193}, "gap_of_these_bands_eV": 5.32}, "ground_state": {"method": "r²SCAN", "program": "dft", "energy_above_hull_meV_per_atom": 0, "magnetic_order": "none"}, "notes_on_the_results": {"notes": ["The bands are r²SCAN's, corrected by a fit to HSE06's own levels at 46 k-points. Near the edges the fit misses a point that is left out of it by about 12 meV, on average.", "The bands have a gap of 5.32 eV, against a gap of 4.37 eV in r²SCAN with spin–orbit coupling.", "Within 0.3 eV of their bottom, the conduction bands have minima at a point near k = (0.01, 0.35, 0) (2 valleys), at a point near k = (0, 0.36, 0.5) (2 valleys, 0.13 eV higher), at a point near k = (0, 0.5, 0) (2 valleys, 0.13 eV higher) and at the zone-boundary point k = (0.5, 0.5, −0.5) (one valley, 0.24 eV higher). Here k is in the reciprocal axes of the conventional cell. Near the valence band's top the fit misses one of HSE06's own levels by 70 meV. Valleys with a barrier of under 15 meV between them count as one.", "The values without an axis are for grains of all orientations side by side. In so low a symmetry the axes are the conductivity's principal ones, which are found anew at each doping and temperature. It can conduct under 5% as well along the third as it does at best, so the coefficient there is of little use.", "The remaining notes are on the crystal's structure and ground state.", "Without spin–orbit coupling, a wide gap in r²SCAN of an oxide of Bi is typically within about 10% of the measured edge of absorption."]}, "run_times": {"this_property": ["r²SCAN+SOC single point with band energies, 6 runs (38 atoms, 24 k-points): from 14 s (bands at 4 k-points) to 73 s (bands at 60 k-points) on 16 vCPUs (AMD EPYC), summing to 3.9 min.", "Gaussian-process model of a hybrid's correction to the bands, 4 runs: 2 to 3 s each on 4 vCPUs (AMD EPYC), summing to 9 s.", "HSE06+SOC single point with band energies, 7 runs (38 atoms, 9 k-points, bands at 6 k-points, light settings): 2.5 to 4.7 min each on 32 vCPUs (Intel Xeon), summing to 25 min.", "BoltzTraP2, band interpolation and Boltzmann transport (38 atoms, 22 bands, 128 irreducible k-points): 7 s on 4 vCPUs (AMD EPYC).", "BoltzTraP2, band interpolation and search for valleys (38 atoms, 22 bands, 128 irreducible k-points): 3 s on 4 vCPUs (AMD EPYC).", "Together these used 14 vCPU-hours."]}}